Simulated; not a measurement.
{"formula": "BaNi3Zn2", "space_group": "P6/mmm", "property": "relaxed structure and formation energy", "method": {"name": "r²SCAN", "program": "dft", "known_error": "On alloys and other crystals with few anions or none in our tests, it missed measured formation enthalpies by 0.05 eV per atom and volumes by 1.5% on average. Its competing phases and elements may have used any of our builds. Put on one zero, their energies agreed within 0.13 meV per atom in nine of ten, but about one magnetic run in fifty ended in another state."}, "notes": ["A learned potential took the relaxation's first steps, and DFT finished it. No distortion of lower symmetry was looked for, except any that an order of spins or orbitals brings, so the crystal may be unstable against one.", "The hull is built from a list of measured and predicted phases of these elements, in the same method. Most of those were relaxed by a learned potential and then loosely by DFT, which in a few left the potential's cell as it was.", "In our tests the cohesive energies of 22 transition metals missed by 0.4 eV per atom on average, and a compound carries its elements' errors in proportion.", "The states at the Fermi level are averaged over about 0.1 eV.", "The formation energy is relative to bcc Ba, ferromagnetic fcc Ni and hcp Zn.", "Our list of phases has no other structure of this formula, so none was compared."], "values": {"formation_energy_eV_per_atom": -0.109, "energy_above_hull_meV_per_atom": 70, "cohesive_energy_eV_per_atom": 3.27, "band_gap_eV": 0.0, "states_at_fermi_level_per_eV_per_atom": 0.38, "unenhanced_sommerfeld_coefficient_mJ_per_K2_per_mol_of_atoms": 0.9, "density_g_per_cm3": 7.59, "volume_Å3_per_atom": 16.19, "magnetic_order": "none", "dimensions_of_bonding": 3, "is_polar": false, "nearest_neighbours_Å": {"Ni–Zn": 2.47, "Ba–Zn": 3.13}, "neighbours": {"Ba": "6 Zn at 3.13 Å, 12 Ni at 3.31 Å and 2 Ba at 3.82 Å", "Ni": "4 Zn at 2.47 Å, 4 Ni at 2.71 Å and 4 Ba at 3.31 Å [icosahedron]", "Zn": "6 Ni at 2.47 Å, 3 Ba at 3.13 Å and 3 Zn at 3.13 Å"}, "lowest_mixture_of_other_formulas": [{"formula": "BaNi2Zn", "space_group": "R-3m", "share_of_atoms": 0.667, "formation_energy_eV_per_atom": -0.142, "structure_is_from": "OQMD"}, {"formula": "NiZn", "space_group": "P4/mmm", "share_of_atoms": 0.333, "formation_energy_eV_per_atom": -0.254, "structure_is_from": "the Materials Project"}], "energy_above_that_mixture_meV_per_atom": 70}, "structure": {"cell": {"a": 5.422, "c": 3.816}, "sites": [["Ba", "1a", 0, 0, 0], ["Ni", "3g", 0.5, 0, 0.5], ["Zn", "2c", "1/3", "2/3", 0]], "relaxed_in": "r²SCAN", "before_relaxation": {"source": "a calculated one from the Alexandria database", "space_group": "P6/mmm", "cell": {"a": 5.501, "c": 3.863}, "sites": [["Ba", "1a", 0, 0, 0], ["Ni", "3g", 0.5, 0, 0.5], ["Zn", "2c", "1/3", "2/3", 0]]}}, "notes_on_the_results": {"notes": ["No lower state came from starting with parallel spins."]}, "run_times": {"relaxation_and_ground_state": ["The learned potential PET-OMat, first guess at the structure, which DFT may not use (6 atoms): 9 s on 4 vCPUs (AMD EPYC).", "r²SCAN single point, 5 runs (6 atoms): from 8 s (441 k-points, light settings) to 14 s (1,053 k-points) on 4 vCPUs (AMD EPYC), summing to 52 s.", "r²SCAN relaxation (6 atoms, 490 k-points, 5 steps): 17 s on 4 vCPUs (AMD EPYC).", "r²SCAN single point with band energies (6 atoms, 640 k-points, bands at 185 k-points): 14 s on 4 vCPUs (AMD EPYC).", "Together these used 6.1 vCPU-minutes."]}}